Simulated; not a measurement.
{"formula": "Tm15S22", "space_group": "C2/m", "property": "optical response and colour of a metal", "method": {"name": "r²SCAN", "program": "our DFT code", "known_error": "In our tests on 21 metals, its reflectance near 633 nm missed the measured one by 4 percentage points in the median, but by 19 to 28 in copper, TiN and AuAl₂, and in an earlier test by 38 in VN."}, "notes": ["The spectrum is that of independent particles, without local fields or spin–orbit coupling. The free electrons' damping isn't calculated, but taken as 0.1 eV. The transitions between bands are smeared by 0.1 eV, and their lifetimes, which would smooth peaks and dips, are left out.", "A reflectance is a flat surface's at normal incidence, and the colour is that of its mirror reflection in daylight. They and ε are means over polarisations. The film is free-standing and has that mean ε, and the sunlight is AM1.5G. The sphere is far smaller than the wavelength, and a value for a range is a mean over photon energy.", "The 4f electrons of Tm are held in the core, so every transition from or to them is missing.", "The lowest plasmon is taken as the first energy at which ε₁ rises through zero with an ε₂ under 2, or under 5 if that zero is sharp. The strongest peak of energy loss can lie far higher.", "The remaining notes are on the crystal's structure and ground state.", "Tm is calculated as trivalent, with its 4f electrons held in the core, so their moment and levels are left out. Its PAW file is pslibrary's, regenerated with an added f projector that was set by agreement with VASP."], "values": {"unscreened_plasma_energy_of_free_electrons_eV": 1.27, "least_unscreened_plasma_energy_over_polarisations_eV": 0.32, "polarisation_of_plasmon_and_onset": "in the direction in which the crystal conducts best", "lowest_plasmon_eV": 0.76, "interband_onset_eV": 2.65, "width_of_clear_window_above_plasmon_eV": 1.89, "reflectance_percent": {"450 nm": 23, "550 nm": 21, "633 nm": 19, "650 nm": 19}, "permittivity_at_633_nm": {"ε1": 6.5, "ε2": 0.19}, "interband_ε2": {"0.5 eV": 1.9, "0.75 eV": 2.2, "1 eV": 0.8, "1.25 eV": 0.58, "1.5 eV": 0.64, "2 eV": 0.17, "3 eV": 0.85, "5 eV": 8.2}, "colour_CIELAB": {"L*": 53, "a*": -1, "b*": -4, "C*": 4}, "sunlight_absorbed_by_an_opaque_piece_percent": 80, "daylight_through_a_10_nm_film_percent": 87, "width_of_hyperbolic_range_eV": 0.39, "absorption_of_a_small_sphere_in_water_um2_per_um3": {"400 to 700 nm": 1.2, "700 to 1350 nm": 1.4}, "mean_interband_ε2_from_800_to_2500_nm": 1.2}, "structure": {"cell": {"a": 38.459, "b": 3.834, "c": 11.136, "beta": 90.78}, "sites": [["Tm", "2a", 0, 0, 0], ["Tm", "4i", 0.0684, 0, 0.3575], ["Tm", "4i", 0.1053, 0, 0.0121], ["Tm", "4i", 0.2015, 0, 0.9451], ["Tm", "4i", 0.2657, 0, 0.3536], ["Tm", "4i", 0.343, 0, 0.6924], ["Tm", "4i", 0.3662, 0, 0.3402], ["Tm", "4i", 0.4598, 0, 0.2709], ["S", "4i", 0.0068, 0, 0.2388], ["S", "4i", 0.0906, 0, 0.7536], ["S", "4i", 0.1333, 0, 0.4626], ["S", "4i", 0.1668, 0, 0.1512], ["S", "4i", 0.1864, 0, 0.6933], ["S", "4i", 0.2551, 0, 0.121], ["S", "4i", 0.2798, 0, 0.5927], ["S", "4i", 0.3525, 0, 0.0908], ["S", "4i", 0.4067, 0, 0.7928], ["S", "4i", 0.4478, 0, 0.4975], ["S", "4i", 0.4511, 0, 0.0294]], "relaxed_in": "r²SCAN", "starting_structure": "a measured one from the Crystallography Open Database"}, "ground_state": {"method": "r²SCAN", "program": "our DFT code", "energy_above_hull_meV_per_atom": 13, "magnetic_order_without_4f_moments": "none"}, "notes_on_the_results": {"notes": ["The free electrons' plasma energy is 1.27 eV (2.0 along b, 0.9 at 40° from a and 0.3 at 41° from c). The plasmon is given for light polarised in the direction in which the crystal conducts best. With the transitions between bands, the lowest plasmon lies at 0.76 eV, where that polarisation's ε₁ rises through zero and ε₂, with the free electrons' part, is 0.92.", "Up to 8 eV, the mean ε₂ of the transitions between bands has a local peak of 8.5 at 5.8 eV. For light polarised in the direction in which the crystal conducts best, the ε₂ of the transitions between bands first reaches 1 at 2.65 eV. It stays under 1 from the plasmon up to 2.65 eV, which is a clear window of 1.89 eV.", "At 633 nm, depending on the polarisation, the reflectance runs from 18 to 21%, a contrast of 3 points.", "Between 0.5 and 5 eV, a small sphere of it in water absorbs with its most prominent peak at 0.62 eV, where its cross-section for each volume is 14 μm² per μm³ and ε is −3.2 + 1.7i for the polarisation that absorbs most. By 5 eV that cross-section has risen further, to 27. The sphere's plasmon needs ε₁ near −3.5 and a small ε₂.", "From 0.3 eV, the lowest energy that is looked at, to 0.69 eV the crystal is hyperbolic: ε₁ is negative for one polarisation and positive for another, and in both larger in size than ε₂. The loss matters least at 0.48 eV, where ε is −9.5 + 3.5i along b and 8.2 + 3.6i at 44° from c. Its upper end is set by the negative ε₁, and just beyond it ε is −1.2 + 1.2i along b.", "The remaining notes are on the crystal's structure and ground state.", "The ground state's Fermi level lies about 0.6 eV above a gap of about 1.4 eV, with 1 electron between them for every 37 atoms."]}, "run_times": {"this_property": ["Our DFT code, r²SCAN single point with independent-particle optics (37 atoms, 96 k-points, 48-point k-mesh for the optics, 456 bands, k·p interpolation between the k-points): 2.6 min on 16 vCPUs (AMD EPYC)."]}}